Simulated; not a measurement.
{"formula": "Pb2TeO6", "space_group": "P-31c", "property": "refractive index and optical absorption", "method": {"name": "r²SCAN by independent particles, moved to HSE06's gap, without excitons, local fields, phonons or spin–orbit coupling", "program": "dft", "known_error": "In our tests on 54 crystals with direct gaps over 1.2 eV, it missed the refractive index measured below the gap by 3% on average, while Abbe numbers were about a quarter too high, and absorption near the edge was often only half the measured."}, "notes": ["If p, d or f levels of Pb and Te form a band edge, spin–orbit coupling mixes them, which can shrink the spread between polarisations.", "The onsets share the error of HSE06's gap. In our tests on 150 semiconductors to which it gave 1 to 4 eV, HSE06 missed the measured gap by 0.3 eV on average, and was up to about 1 eV too narrow in ionic ones.", "The remaining notes are on the crystal's structure and ground state.", "The gap in r²SCAN is typically 20 to 30% too narrow, by our tests."], "values": {"refractive_index_at_long_wavelengths": 2.13, "electronic_permittivity": 4.54, "refractive_index_at_589_nm": 2.25, "refractive_index_at_589_nm_by_polarisation": {"across c": 2.25, "along c": 2.24}, "birefringence_at_long_wavelengths": 0.043, "birefringence_at_589_nm": 0.003, "abbe_number": null, "onset_of_direct_absorption_at_1_per_μm_eV": 2.66, "onset_above_band_gap_eV": 0.46, "onset_of_direct_absorption_at_10_per_μm_eV": 3.39, "direct_absorption_at_589_nm_per_μm": 0, "efficiency_of_an_ideal_solar_cell_0.5_μm_thick_by_direct_absorption_percent": 7.4}, "structure": {"cell": {"a": 5.498, "c": 10.56}, "sites": [["Pb", "2b", 0, 0, 0], ["Pb", "2c", "1/3", "2/3", 0.25], ["Te", "2d", "2/3", "1/3", 0.25], ["O", "12i", 0.032, 0.3896, 0.6446]], "relaxed_in": "r²SCAN", "starting_structure": "a guess, made by putting other elements into another crystal's structure, and relaxing or resizing it with learned potentials"}, "ground_state": {"method": "r²SCAN", "program": "dft", "energy_above_hull_meV_per_atom": 0, "magnetic_order": "none"}, "notes_on_the_results": {"notes": ["Every transition is moved up by 0.71 eV, which makes the least direct gap 2.65 eV, as in HSE06. The band gap in HSE06 is 2.20 eV, and without phonons nothing is absorbed between the two.", "The transition across r²SCAN's least direct gap, at Γ, is allowed: its Kane energy 2|p|²/m is 1.75 eV, as a mean over polarisations (0.00 across c and 5.3 along c).", "Some polarisation reaches 1 per μm at 2.65 eV, and at 3.20 eV all of them do, a spread of 0.56 eV. By axis, it is first reached at 3.20 eV across c and 2.65 eV along c.", "Up to 10 eV, the mean ε₂, smoothed by 0.1 eV, has peaks of 2.5 at 3.6 eV, 3.7 at 4.7 eV, 5.6 at 7.2 eV and 3.8 at 8.6 eV.", "The mean index rises by 0.1353 from 656 to 486 nm, for an Abbe number of 9.2, which doesn't count, since the crystal absorbs at or near those wavelengths.", "Sunlight (AM1.5G) offers 10.6 mA/cm² above the band gap of 2.20 eV, of which a film 500 nm thick on a mirror, with no reflection at its front, absorbs 4.3 by direct transitions. With only the radiative loss of a perfect absorber with that gap, a film's efficiency would be 7.4%. With so indirect a gap a real film also absorbs with a phonon's help, as silicon does, and could be far more efficient.", "Spin–orbit coupling, which is left out, narrows the band gap by 0.05 eV, but hardly changes the least direct one."]}, "run_times": {"this_property": ["HSE06 single point with band energies (18 atoms, 48 k-points, bands at 2 k-points): 41 s on 16 vCPUs (Intel Xeon).", "r²SCAN single point with independent-particle optics (18 atoms, 75 k-points, 138 bands, k·p interpolation between the k-points): 50 s on 4 vCPUs (Intel Xeon).", "r²SCAN single point with independent-particle optics (18 atoms, 75 k-points, 1 k-point for the optics, 27 empty bands): 14 s on 4 vCPUs (Intel Xeon).", "Together these used 15 vCPU-minutes."]}}